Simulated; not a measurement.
{"material": "amorphous SiO₂/largely crystalline HfO₂ with an oxide layer of 50% Li and 50% U", "family": "dipole layers between amorphous silica and largely crystalline hafnia", "design": {"dopant": "Li", "codopant": "U", "share": 50}, "added_cations_1e14_per_cm2": {"Li": 3.63, "U": 3.63}, "method": "Learned potentials made this structure. NEP89 quenched the two films, and PET-MAD relaxed them, and then, with every mass set to 25 u, melted the middle of the stack at 5000 K, held it at 3200 K for 4.5 ps, cooled it to 1400 K in 9 ps and then to 100 K, and relaxed it. r²SCAN at 500 eV (PAW, Γ point, dipole correction) then relaxed it for up to 12 steps, towards 0.12 eV/Å. Atoms tagged 0 stayed where the potentials put them, and those tagged 2 moved as one body. The undoped stacks' and crystalline oxides' values were calculated beforehand in the DFT code, with the same PAW files. A threshold shift is the vacuum step of a blank, which is the same stack with a layer of HfO₂, less this stack's.", "check_against_measurements": "This method missed its check: for six elements, differences between mean shifts were 0.32 V off, where 0.25 was allowed and predicting no change gives 0.44. That supports a large change's direction, and not its size. The other quantities are unchecked. No measured shift was compared for Li. No measured shift was compared for U.", "limits": "There is no silicon channel, gate metal or fixed charge, and the layer was put at the interface by hand. The potentials have no explicit long-range electrostatics. PET-MAD's energies favour large dipoles more than r²SCAN's do, so it probably exaggerates differences between layers. The slab's free faces can set its gap. The melt's height is fixed by an assumed volume for each oxide, which the added thickness mostly repeats.", "note": "This is one small glass. Its step scatters from glass to glass by 0.6 to 1.2 V, depending on the layer, so only the mean of many is a prediction. A state's shares are as the DFT code divides it among the atoms, and another division would give other shares.", "zero_of_the_shifts": "The blank only adds HfO₂ to HfO₂, which should shift nothing, yet its vacuum step lies 0.26 ± 0.05 V from that of the stack with no layer, for an unknown cause. So the zero of these shifts is unsure by about that much, and those from the blank were mostly more negative than the measured ones.", "threshold_shift_of_all_cells_V": {"mean": -0.603, "standard_error": 0.077, "cells": 122, "mean_from_the_stack_with_no_layer": -0.338}, "r2SCAN": {"vacuum_step_hafnia_less_silica_eV": -0.697, "slab_gap_eV": 1.76, "highest_filled_state_shares": {"Si": 0.0, "O": 0.93, "Hf": 0.05, "U": 0.01, "Li": 0.0}, "lowest_empty_state_shares": {"Si": 0.0, "O": 0.1, "Hf": 0.0, "U": 0.89, "Li": 0.0}, "threshold_shift_V": -0.721, "largest_force_left_eV_per_angstrom": 0.11, "dopants": {"Li": {"effective_coordination_number": 2.65, "oxygen_bond_angstrom": 1.942, "share_of_its_oxygens_on_Si": 0.7, "share_of_its_oxygens_on_Hf": 0.3}, "U": {"effective_coordination_number": 5.11, "oxygen_bond_angstrom": 2.065, "share_of_its_oxygens_on_Si": 0.11, "share_of_its_oxygens_on_Hf": 0.74}}, "Si_O_Si_bridges": 41, "oxygens_on_one_Si": 14, "O_O_bonds": 0}, "structure_from_the_learned_potentials": {"cell_angstrom": [10.5, 10.5, 29.0], "elements": "Si O O Si Si Si Si O O Si Si O Si O O O O O O Si O O Si O O O O Si O Si O Si O O O O O O Si O O O Si O Si O Si Si O Si O Si Si O O Si O O O O O O O Si O Si O O O O O O O O O Hf Hf Hf O O O Hf O Hf O Hf O Hf Hf Hf O O O Hf O O Hf Hf O O Hf Hf O O O Hf O O Hf O O Hf O O O O O Hf Hf O O Hf O O Hf O O Hf Hf O O O O O O O O O O O Hf O O O O O O O U Li Li O U O O O U Li Li O U O O O O O", "tags": "0001100000110101011101100110010111110111010011111000110111100100101010101212122222122221221121121121212111221112112121221122122221112112112111221111111111111111111111", "positions_angstrom": [[0.76, 0.581, 5.886], [4.452, 4.374, 8.051], [8.65, 3.185, 6.775], [8.02, 1.134, 12.426], [0.054, 4.714, 12.775], [4.683, 7.5, 6.585], [5.706, 1.906, 5.978], [0.191, 9.733, 6.592], [2.17, 0.05, 5.233], [8.631, 1.666, 6.185], [6.302, 7.237, 10.604], [4.777, 7.014, 10.22], [9.533, 9.768, 7.735], [10.221, 3.512, 18.032], [4.379, 6.017, 5.972], [9.044, 5.246, 12.354], [1.183, 1.844, 6.811], [2.825, 8.888, 10.01], [8.339, 10.303, 13.351], [7.819, 6.174, 12.941], [5.341, 3.475, 5.713], [6.393, 8.7, 11.298], [9.271, 8.972, 13.198], [3.704, 10.429, 7.488], [3.813, 7.754, 7.941], [6.637, 0.788, 11.571], [0.967, 4.756, 11.365], [9.352, 4.511, 7.378], [2.787, 3.875, 6.075], [3.408, 6.813, 19.971], [4.206, 8.718, 5.594], [6.046, 5.486, 15.536], [10.12, 9.994, 9.247], [8.372, 7.647, 13.199], [7.506, 6.536, 18.657], [2.526, 3.373, 14.343], [7.197, 1.58, 5.435], [5.551, 10.155, 9.417], [3.602, 3.412, 9.131], [7.05, 1.377, 16.413], [8.646, 0.603, 7.428], [3.492, 4.079, 10.58], [1.56, 3.396, 7.022], [2.054, 3.38, 8.567], [3.426, 7.494, 9.481], [2.004, 3.047, 19.03], [2.53, 5.282, 11.149], [2.654, 9.754, 11.373], [2.384, 6.321, 9.876], [7.62, 7.162, 7.734], [9.89, 1.242, 5.192], [4.726, 0.668, 8.518], [5.668, 10.137, 11.051], [1.398, 0.278, 11.061], [8.622, 8.436, 7.73], [10.308, 10.394, 10.815], [7.248, 6.915, 9.302], [3.993, 1.851, 9.391], [0.684, 5.648, 13.905], [9.582, 4.357, 8.974], [0.354, 4.46, 6.743], [9.996, 9.084, 11.742], [4.675, 0.869, 5.258], [4.265, 4.461, 6.427], [9.289, 1.083, 11.316], [3.661, 10.243, 5.863], [7.614, 2.378, 13.303], [8.454, 5.859, 7.149], [3.135, 5.741, 12.523], [5.608, 1.663, 7.595], [6.832, 6.131, 11.641], [6.298, 7.531, 6.846], [1.872, 0.056, 18.979], [6.616, 1.549, 23.805], [1.923, 8.403, 16.641], [5.178, 1.548, 22.28], [3.633, 3.062, 16.179], [10.434, 5.044, 22.275], [6.291, 10.297, 21.993], [9.061, 5.042, 23.744], [3.765, 6.804, 21.8], [10.428, 1.548, 22.277], [7.65, 1.513, 20.222], [5.176, 8.55, 22.285], [3.763, 10.301, 21.797], [7.764, 10.297, 23.378], [9.023, 3.288, 21.792], [6.119, 8.165, 18.555], [7.766, 6.796, 23.378], [7.767, 3.293, 23.376], [2.545, 5.454, 19.758], [5.884, 6.666, 16.647], [3.805, 8.553, 23.758], [1.193, 4.902, 18.251], [7.341, 3.796, 18.984], [9.016, 6.798, 21.793], [3.812, 10.211, 19.472], [0.74, 1.617, 18.175], [1.364, 8.548, 23.805], [9.941, 5.042, 20.143], [2.514, 6.798, 23.382], [8.982, 3.181, 19.668], [6.3, 3.296, 21.984], [10.306, 1.546, 20.157], [9.168, 1.113, 18.044], [3.861, 3.312, 19.687], [1.05, 3.296, 21.985], [6.622, 5.044, 23.805], [2.634, 5.437, 14.48], [4.585, 4.874, 15.077], [3.088, 7.372, 14.709], [2.516, 3.296, 23.379], [4.602, 9.377, 17.813], [4.679, 6.73, 18.952], [1.043, 6.798, 21.992], [5.103, 8.806, 20.229], [1.041, 10.299, 21.991], [9.182, 6.936, 19.645], [2.512, 10.299, 23.381], [9.057, 8.548, 23.748], [9.58, 1.529, 15.312], [6.088, 5.072, 18.258], [3.807, 1.548, 23.754], [3.772, 3.294, 21.796], [0.931, 2.151, 14.605], [6.292, 6.799, 21.994], [1.37, 5.045, 23.805], [10.428, 8.549, 22.278], [5.183, 5.045, 22.281], [0.298, 6.743, 18.332], [4.407, 3.97, 17.846], [10.281, 8.637, 20.176], [9.013, 10.299, 21.791], [5.167, 4.748, 20.231], [1.71, 2.255, 16.472], [6.617, 8.547, 23.808], [2.578, 8.179, 19.643], [1.709, 0.404, 14.171], [1.364, 1.551, 23.806], [4.106, 1.409, 17.388], [0.935, 8.776, 18.329], [6.769, 4.318, 16.393], [3.81, 5.047, 23.75], [9.057, 1.543, 23.75], [7.412, 9.404, 15.734], [2.15, 4.963, 16.53], [4.161, 10.378, 11.629], [2.323, 8.847, 12.645], [5.485, 0.337, 16.227], [5.761, 2.6, 13.476], [0.493, 3.69, 9.824], [4.188, 9.84, 15.201], [9.044, 10.286, 16.21], [7.672, 8.502, 20.077], [10.47, 3.18, 13.196], [4.635, 1.491, 20.095], [2.135, 9.036, 14.748], [7.785, 2.866, 15.346], [8.593, 5.18, 10.292], [0.499, 10.43, 16.826], [8.398, 10.352, 19.656], [4.884, 2.01, 15.008], [6.944, 10.061, 18.224], [6.978, 5.699, 14.202], [10.23, 8.972, 14.504], [9.322, 8.913, 17.898]]}, "structure_after_r2SCAN": {"cell_angstrom": [10.5, 10.5, 29.0], "elements": "Si O O Si Si Si Si O O Si Si O Si O O O O O O Si O O Si O O O O Si O Si O Si O O O O O O Si O O O Si O Si O Si Si O Si O Si Si O O Si O O O O O O O Si O Si O O O O O O O O O Hf Hf Hf O O O Hf O Hf O Hf O Hf Hf Hf O O O Hf O O Hf Hf O O Hf Hf O O O Hf O O Hf O O Hf O O O O O Hf Hf O O Hf O O Hf O O Hf Hf O O O O O O O O O O O Hf O O O O O O O U Li Li O U O O O U Li Li O U O O O O O", "tags": "0001100000110101011101100110010111110111010011111000110111100100101010101212122222122221221121121121212111221112112121221122122221112112112111221111111111111111111111", "positions_angstrom": [[0.76, 0.581, 5.886], [4.452, 4.374, 8.051], [8.65, 3.185, 6.775], [8.172, 1.045, 12.43], [0.278, 4.621, 12.848], [4.683, 7.5, 6.585], [5.706, 1.906, 5.978], [0.191, 9.733, 6.592], [2.17, 0.05, 5.233], [8.631, 1.666, 6.185], [6.396, 7.201, 10.619], [4.876, 6.937, 10.221], [9.533, 9.768, 7.735], [10.799, 3.245, 17.992], [4.379, 6.017, 5.972], [9.268, 5.157, 12.418], [1.183, 1.844, 6.811], [2.966, 8.868, 10.022], [8.492, 10.218, 13.361], [8.05, 6.124, 12.922], [5.341, 3.475, 5.713], [6.456, 8.668, 11.292], [9.474, 8.922, 13.187], [3.704, 10.429, 7.488], [3.813, 7.754, 7.941], [6.755, 0.731, 11.611], [1.117, 4.698, 11.403], [9.352, 4.511, 7.378], [2.787, 3.875, 6.075], [3.991, 6.575, 19.948], [4.206, 8.718, 5.594], [6.395, 5.338, 15.526], [10.182, 9.981, 9.221], [8.599, 7.583, 13.21], [8.071, 6.297, 18.575], [2.921, 3.283, 14.308], [7.197, 1.58, 5.435], [5.588, 10.19, 9.433], [3.612, 3.393, 9.113], [7.567, 1.099, 16.269], [8.646, 0.603, 7.428], [3.587, 4.04, 10.564], [1.56, 3.396, 7.022], [2.054, 3.38, 8.567], [3.518, 7.458, 9.501], [2.598, 2.795, 18.936], [2.664, 5.24, 11.171], [2.757, 9.695, 11.401], [2.468, 6.303, 9.924], [7.62, 7.162, 7.734], [9.89, 1.242, 5.192], [4.726, 0.668, 8.518], [5.745, 10.12, 11.065], [1.509, 0.218, 11.057], [8.622, 8.436, 7.73], [10.426, 10.341, 10.789], [7.287, 6.908, 9.29], [3.974, 1.831, 9.38], [0.977, 5.521, 13.978], [9.582, 4.357, 8.974], [0.354, 4.46, 6.743], [10.127, 9.022, 11.698], [4.675, 0.869, 5.258], [4.265, 4.461, 6.427], [9.411, 1.021, 11.305], [3.661, 10.243, 5.863], [7.85, 2.313, 13.306], [8.454, 5.859, 7.149], [3.339, 5.638, 12.531], [5.608, 1.663, 7.595], [7.076, 6.109, 11.601], [6.298, 7.531, 6.846], [2.442, -0.204, 18.929], [7.245, 1.308, 23.748], [2.278, 8.008, 16.516], [5.807, 1.307, 22.222], [4.039, 2.944, 16.192], [11.062, 4.802, 22.218], [6.919, 10.056, 21.935], [9.69, 4.801, 23.686], [4.393, 6.562, 21.742], [11.057, 1.306, 22.219], [8.228, 1.313, 20.262], [5.804, 8.308, 22.228], [4.391, 10.06, 21.739], [8.392, 10.055, 23.32], [9.651, 3.046, 21.734], [6.649, 7.908, 18.416], [8.395, 6.554, 23.32], [8.395, 3.051, 23.318], [3.141, 5.199, 19.749], [6.343, 6.508, 16.65], [4.434, 8.312, 23.7], [1.697, 4.674, 18.308], [7.946, 3.49, 18.826], [9.645, 6.556, 21.735], [4.371, 9.965, 19.469], [1.305, 1.352, 18.126], [1.993, 8.307, 23.747], [10.557, 4.795, 20.063], [3.142, 6.556, 23.324], [9.567, 2.927, 19.617], [6.928, 3.055, 21.926], [10.912, 1.336, 20.101], [9.686, 0.903, 18.044], [4.438, 3.063, 19.64], [1.678, 3.054, 21.927], [7.25, 4.802, 23.748], [2.948, 5.333, 14.504], [4.922, 4.738, 15.102], [3.519, 7.3, 14.527], [3.144, 3.054, 23.321], [5.107, 9.155, 17.714], [5.275, 6.492, 18.948], [1.671, 6.556, 21.934], [5.694, 8.577, 20.151], [1.669, 10.057, 21.933], [9.736, 6.698, 19.594], [3.14, 10.058, 23.324], [9.686, 8.306, 23.69], [10.063, 1.322, 15.326], [6.683, 4.811, 18.235], [4.435, 1.307, 23.696], [4.4, 3.053, 21.738], [1.36, 2.015, 14.55], [6.92, 6.557, 21.936], [1.998, 4.804, 23.747], [11.056, 8.307, 22.22], [5.811, 4.804, 22.223], [0.818, 6.521, 18.293], [4.95, 3.781, 17.808], [10.853, 8.386, 20.111], [9.641, 10.057, 21.733], [5.798, 4.473, 20.166], [2.204, 2.011, 16.387], [7.246, 8.306, 23.75], [3.151, 7.926, 19.585], [2.142, 0.301, 14.043], [1.993, 1.31, 23.748], [4.61, 1.221, 17.425], [1.453, 8.548, 18.266], [7.192, 4.146, 16.276], [4.439, 4.805, 23.692], [9.685, 1.301, 23.693], [7.788, 9.136, 15.876], [2.598, 4.752, 16.547], [4.251, 10.345, 11.678], [2.425, 8.698, 12.61], [5.87, 0.148, 16.213], [6.022, 2.6, 13.517], [0.519, 3.724, 9.835], [4.474, 9.719, 15.134], [9.427, 10.139, 16.246], [8.221, 8.235, 20.012], [10.748, 3.082, 13.266], [5.213, 1.246, 20.056], [2.486, 8.915, 14.732], [8.187, 2.675, 15.256], [8.617, 5.135, 10.321], [1.046, 10.165, 16.792], [8.851, 10.113, 19.688], [5.28, 1.824, 15.048], [7.365, 9.95, 18.32], [7.186, 5.626, 14.141], [10.49, 8.945, 14.451], [9.795, 8.716, 17.867]]}, "run_times": ["melt and quench of 2 cells with the learned potential PET-MAD, 64 runs (166 atoms): 2,204 to 5,526 s each on 4 vCPUs (AMD EPYC, Intel Xeon).", "r²SCAN relaxation, 127 runs (166 atoms): 460 to 5,782 s each on 16 vCPUs (AMD EPYC, Intel Xeon).", "HSE06 single point, 4 runs (166 atoms): 668 to 1,312 s each on 16 vCPUs (AMD EPYC, Intel Xeon)."]}